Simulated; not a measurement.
{"material": "amorphous Al₅₄Hf₂₅Si₂₁ oxide", "family": "amorphous high-κ oxides", "design": {"base": "Al", "second": "Si", "second_percent": 21, "third": "Hf", "third_percent": 25, "fourth": null, "fourth_percent": 0, "nitrogen": 0}, "nominal_atomic_percent": {"Al": 19.78, "Hf": 9.16, "O": 63.37, "Si": 7.69}, "method": "One cell of this glass, which learned potentials quenched from the melt and DFT then relaxed. One cell's values scatter about the glass's. Springs kept the hot anions from pairing. So fast a quench leaves more disorder than a real glass has, and the composition may really crystallise or unmix. VASP then calculated the cells in r²SCAN+rVV10 at one k-point, without spin. A cell counts as relaxed if no force is over 0.15 eV/Å. A learned potential proposes how the ions follow a strain or a field, and directions in which it slides are pinned. That can leave one cell's modulus a fifth too high. The moduli are Voigt's averages, an upper bound. Neighbours are counted within 1.32 times the cation's usual distance to its three nearest anions, and their means are over the cations. The mean bond length averages each kind of bond's median. The formation energy is from the elements' crystals and molecules, whose runs had their own cutoff and k-meshes, with no correction. The electrons' responses are plain r²SCAN's. The spectrum is of independent electrons on a finer mesh, with the empty bands raised by HSE06's shift. Tauc's line is fitted where α is 30,000 to 200,000 per cm, and no gap is given where it ends well below the cells' lowest transitions. The index is at 633 nm, from ε∞ in a finite field, with that spectrum's dispersion.", "check_against_measurements": {"summary": "Against measurements on dense films and bulk glasses of oxides and oxynitrides, this method's mean error, and its root-mean-square error in a change, were: density 1% low and 5% (45 cases); Young's modulus 18% low and 21% (29 cases); index 1% high and 3% (34 cases); dielectric constant κ 3% low and 37% (76 cases); Tauc gap 13% low and 23% (31 cases, and 1 with no value). Over amorphous materials of all sorts, they were 1% high and 2% for 50 bond lengths, and 1% high and 13% for 53 coordination numbers. No formation energy or thermal conductivity was compared.", "properties": {"density": {"bar": "met", "least_change_taken_as_resolved": "12%"}, "Young's modulus": {"bar": "missed, with an error in a change of 21% (23% among films), against a bar of 11% and 64% for predicting no change", "least_change_taken_as_resolved": "26%"}, "refractive index": {"bar": "missed, with an error in a change of 4.1% among films, against a bar of 3.5% and 19% for predicting no change", "least_change_taken_as_resolved": "7%"}, "dielectric constant κ": {"bar": "missed, with an error in a change of 37% (45% among films), against a bar of 15% and 90% for predicting no change", "least_change_taken_as_resolved": "57%"}, "Tauc gap": {"bar": "missed, with an error in a change of 23%, against a bar of 9% and 39% for predicting no change", "least_change_taken_as_resolved": "26%"}, "mean bond length": {"bar": "missed, with an error in a change of 2.7% among films, against a bar of 2% and 22% for predicting no change", "least_change_taken_as_resolved": "4%"}, "mean coordination number": {"bar": "missed, with an error in a change of 13% (15% among films), against a bar of 10% and 69% for predicting no change", "least_change_taken_as_resolved": "17%"}}}, "atoms_in_the_cell": {"Al": 20, "Hf": 10, "O": 64, "Si": 7}, "density_g_per_cm3": 5.312, "youngs_modulus_gpa": 183.405, "mean_coordination": 5.216, "mean_bond_length_angstrom": 1.914, "formation_energy_ev_per_atom": -3.333, "static_dielectric_constant": 9.955, "refractive_index": 1.81, "tauc_gap_ev": 6.108, "bulk_modulus_gpa": 152.58, "shear_modulus_gpa": 70.559, "electronic_dielectric_constant": 3.215, "hse06_gap_between_levels_at_gamma_ev": 5.761, "failures": [], "structure_from_the_learned_potential": {"cubic_cell_side_angstrom": 10.364, "positions_angstrom": {"Al": [[5.11, 5.856, 7.118], [4.322, 7.576, 9.672], [8.19, 8.338, 7.509], [3.689, 7.279, 4.632], [0.668, 7.193, 2.447], [1.134, 7.432, 8.329], [6.4, 9.864, 9.126], [6.055, 9.832, 5.426], [9.883, 5.525, 8.649], [9.16, 2.858, 8.907], [7.855, 6.768, 2.493], [0.088, 3.803, 5.289], [1.672, 4.038, 8.182], [1.189, 1.461, 7.101], [0.475, 2.735, 2.51], [6.418, 7.142, 5.153], [0.956, 4.677, 0.547], [8.099, 3.724, 1.381], [9.45, 6.91, 5.1], [4.757, 4.05, 4.772]], "Hf": [[4.463, 2.289, 7.272], [7.432, 1.842, 3.831], [9.291, 8.134, 10.296], [3.438, 0.662, 4.353], [5.827, 9.56, 2.228], [5.835, 2.204, 0.066], [7.872, 4.152, 6.286], [0.691, 9.309, 5.269], [3.391, 8.962, 7.212], [5.18, 5.73, 2.131]], "O": [[1.459, 8.285, 6.837], [7.46, 0.607, 5.603], [8.004, 10.117, 7.998], [8.943, 2.978, 4.843], [9.519, 5.261, 5.682], [6.769, 5.857, 6.465], [6.406, 7.587, 1.947], [1.662, 8.328, 1.6], [5.008, 8.866, 8.577], [9.818, 4.025, 1.661], [2.803, 7.722, 8.821], [5.578, 8.516, 4.282], [3.716, 7.254, 2.827], [0.194, 6.27, 10.202], [1.151, 3.767, 3.891], [1.841, 0.739, 5.572], [8.529, 4.535, 8.175], [9.322, 8.365, 6.04], [4.322, 7.231, 6.335], [0.473, 7.334, 4.169], [9.352, 7.318, 1.839], [9.373, 9.901, 0.878], [4.089, 1.766, 0.95], [6.346, 0.145, 0.487], [3.752, 9.86, 2.643], [2.574, 5.834, 4.743], [4.58, 0.159, 6.289], [0.624, 3.183, 6.795], [9.434, 7.235, 8.281], [1.08, 5.687, 7.76], [2.867, 8.921, 4.923], [4.045, 6.208, 0.536], [0.23, 3.891, 9.368], [1.807, 0.544, 0.396], [7.297, 5.219, 1.941], [1.54, 5.601, 2.157], [10.339, 9.74, 3.441], [9.457, 1.628, 2.639], [10.015, 0.52, 6.413], [0.497, 8.999, 9.329], [7.507, 8.321, 9.414], [5.617, 0.664, 3.87], [2.653, 4.581, 9.647], [6.781, 8.438, 6.405], [7.752, 10.185, 2.933], [7.936, 6.866, 4.216], [0.091, 1.362, 8.833], [3.783, 4.29, 3.103], [2.624, 2.526, 7.83], [4.901, 3.453, 8.947], [7.918, 2.88, 10.181], [6.451, 3.345, 4.942], [4.983, 6.007, 8.827], [1.648, 3.052, 1.161], [5.712, 1.169, 8.602], [4.311, 8.69, 0.71], [2.155, 0.123, 8.126], [5.239, 4.199, 0.738], [8.249, 2.294, 7.408], [5.331, 5.852, 4.281], [4.563, 4.311, 6.559], [3.954, 2.453, 5.158], [6.897, 2.593, 2.097], [2.092, 1.472, 2.872]], "Si": [[1.09, 0.159, 9.376], [9.302, 10.36, 2.406], [4.295, 4.808, 9.844], [2.552, 1.673, 1.299], [2.309, 4.924, 3.466], [8.485, 0.785, 6.851], [3.21, 8.507, 1.883]]}}, "structure_relaxed_by_dft": {"cubic_cell_side_angstrom": 10.348, "positions_angstrom": {"Al": [[5.112, 5.861, 7.113], [4.313, 7.57, 9.657], [8.165, 8.315, 7.498], [3.695, 7.283, 4.617], [0.663, 7.185, 2.443], [1.129, 7.42, 8.301], [6.397, 9.852, 9.111], [6.042, 9.82, 5.41], [9.861, 5.512, 8.639], [9.147, 2.85, 8.891], [7.845, 6.76, 2.49], [0.079, 3.794, 5.289], [1.672, 4.031, 8.174], [1.196, 1.46, 7.086], [0.483, 2.725, 2.516], [6.411, 7.135, 5.141], [0.95, 4.664, 0.553], [8.091, 3.716, 1.385], [9.44, 6.896, 5.101], [4.742, 4.045, 4.765]], "Hf": [[4.473, 2.295, 7.257], [7.425, 1.834, 3.828], [9.279, 8.106, 10.272], [3.431, 0.67, 4.34], [5.81, 9.542, 2.221], [5.837, 2.208, 0.071], [7.845, 4.134, 6.282], [0.686, 9.298, 5.261], [3.389, 8.957, 7.199], [5.178, 5.728, 2.131]], "O": [[1.466, 8.272, 6.817], [7.449, 0.598, 5.591], [8.002, 10.091, 7.992], [8.927, 2.958, 4.84], [9.487, 5.246, 5.669], [6.769, 5.86, 6.457], [6.399, 7.574, 1.939], [1.65, 8.314, 1.584], [4.996, 8.861, 8.565], [9.807, 4.015, 1.67], [2.793, 7.715, 8.806], [5.558, 8.501, 4.266], [3.713, 7.249, 2.814], [0.176, 6.252, 10.195], [1.147, 3.768, 3.896], [1.843, 0.733, 5.568], [8.503, 4.528, 8.172], [9.304, 8.358, 6.034], [4.325, 7.226, 6.321], [0.48, 7.307, 4.167], [9.337, 7.312, 1.838], [9.357, 9.884, 0.857], [4.093, 1.757, 0.972], [6.344, 0.152, 0.482], [3.729, 9.856, 2.632], [2.591, 5.829, 4.742], [4.574, 0.166, 6.278], [0.609, 3.176, 6.797], [9.424, 7.222, 8.261], [1.075, 5.676, 7.745], [2.868, 8.915, 4.907], [4.034, 6.206, 0.541], [0.229, 3.883, 9.357], [1.803, 0.537, 0.399], [7.289, 5.206, 1.952], [1.537, 5.596, 2.154], [10.323, 9.704, 3.42], [9.443, 1.62, 2.636], [10.007, 0.517, 6.399], [0.494, 8.978, 9.304], [7.483, 8.29, 9.393], [5.604, 0.655, 3.865], [2.646, 4.573, 9.64], [6.765, 8.432, 6.388], [7.735, 10.16, 2.921], [7.928, 6.869, 4.209], [0.082, 1.359, 8.821], [3.779, 4.281, 3.096], [2.625, 2.529, 7.809], [4.893, 3.446, 8.937], [7.91, 2.873, 10.171], [6.429, 3.329, 4.945], [4.978, 6.004, 8.819], [1.652, 3.051, 1.159], [5.728, 1.175, 8.58], [4.313, 8.686, 0.708], [2.153, 0.129, 8.114], [5.24, 4.195, 0.741], [8.236, 2.285, 7.396], [5.324, 5.846, 4.273], [4.578, 4.309, 6.558], [3.939, 2.46, 5.15], [6.885, 2.584, 2.096], [2.068, 1.475, 2.874]], "Si": [[1.081, 0.156, 9.363], [9.286, 10.336, 2.391], [4.288, 4.804, 9.837], [2.55, 1.668, 1.301], [2.304, 4.921, 3.466], [8.475, 0.776, 6.841], [3.196, 8.501, 1.871]]}}, "run_times": ["melt and quench on the learned potential PET-MAD-S 1.6 (with VASP's single points, to correct its pressure), 6 runs (101 atoms): 3,463 to 6,765 s each on 4 vCPUs (AMD EPYC, Intel Xeon).", "r²SCAN+rVV10 relaxation in VASP, 6 runs (101 atoms): 186 to 276 s each on 16 vCPUs (AMD EPYC, Intel Xeon).", "r²SCAN response to a field in VASP, 4 runs (101 atoms): 1,013 to 1,262 s each on 16 vCPUs (AMD EPYC).", "r²SCAN+rVV10 force constants in VASP, 4 runs (101 atoms): 385 to 660 s each on 16 vCPUs (AMD EPYC, Intel Xeon).", "r²SCAN+rVV10 elastic constants in VASP, 6 runs (101 atoms): 467 to 1,251 s each on 16 vCPUs (AMD EPYC, Intel Xeon).", "HSE06 levels in VASP, 4 runs (101 atoms): 160 to 242 s each on 16 vCPUs (AMD EPYC).", "r²SCAN optical spectrum in VASP, 4 runs (101 atoms): 372 to 885 s each on 16 vCPUs (AMD EPYC, Intel Xeon)."]}